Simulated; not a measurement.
{"formula": "NaBaMoF6", "space_group": "P312", "property": "band gap", "method": {"name": "HSE06, without phonons or spin–orbit coupling", "program": "dft", "known_error": "In our one test on a magnet of a 4d or 5d metal HSE06's gap was about 2 eV wider than the measured one, and in 44 magnetic insulators of 3d metals it missed by 0.7 eV on average."}, "notes": ["The least direct gap is taken within one spin.", "HSE06's band edges were sought on its k-mesh, at points where the ground state's bands lie at or near their edges, and where its own levels pointed to a narrower gap. So a place that symmetry doesn't fix is usually taken from those bands, and is only rough.", "Excitations within a partly filled d shell can absorb light far below this gap.", "An atomic sphere holds only a third to three quarters of a 4d or 5d ion's spin.", "Coordinates of k are in the reciprocal axes of the conventional cell.", "The remaining notes are on the crystal's structure and ground state.", "The gap in r²SCAN+U may be too narrow, but a U on Mo or W can also open a gap in a crystal that is really a metal.", "r²SCAN+U can choose the wrong magnetic order, or give one to a crystal that really has none."], "caution": "The crystal's structure or ground state is in some doubt; see the notes after the results.", "values": {"band_gap_eV": 4.4, "gap_type": "indirect", "valence_top_at": "near k = (0, 0, 0.31)", "conduction_bottom_at": "Γ", "least_direct_gap_eV": 4.43, "least_direct_gap_at": "Γ", "sizes_of_the_largest_moments_within_atomic_spheres_μB": {"Mo": 1.76}}, "structure": {"cell": {"a": 5.726, "c": 5.5}, "sites": [["Na", "1a", 0, 0, 0], ["Ba", "1d", "1/3", "2/3", 0.5], ["Mo", "1e", "2/3", "1/3", 0], ["F", "6l", 0.3609, 0.0409, 0.7893]], "relaxed_in": "r²SCAN+U (U = 2.7 eV on Mo)", "starting_structure": "a calculated one from the Alexandria database"}, "ground_state": {"method": "r²SCAN+U", "program": "dft", "energy_above_hull_meV_per_atom": 8, "band_gap_eV": 4.35, "magnetic_order": "ferromagnetic", "kind_of_order_is_decided_in_this_method": false}, "notes_on_the_results": {"notes": ["Both edges belong to the majority spin.", "The remaining notes are on the crystal's structure and ground state.", "The magnetic order is undecided, since the lowest states are too close to rank with confidence.", "The gap depends on the order: in r²SCAN+U and on the same k-points, another state, with opposed spins and no net moment, has a gap that is 0.14 eV wider."]}, "run_times": {"this_property": ["HSE06 single point with band energies (9 atoms, 4×4×4 k-mesh, bands at 3 k-points, spin-polarised): 38 s on 16 vCPUs (AMD EPYC).", "PBEsol+U single point (9 atoms, 3×3×3 k-mesh, spin-polarised): 6 s on 4 vCPUs (AMD EPYC).", "HSE06 single point (9 atoms, 4×4×4 k-mesh, spin-polarised): 27 s on 16 vCPUs (AMD EPYC).", "Together these used 18 vCPU-minutes."]}}